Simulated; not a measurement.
{"material": "Fd-3m LiGa(111) on P-6m2 NbN(10-11)", "family": "joints between two conductors", "design": {"substrate": "NbN P-6m2", "film": "LiGa", "fit": 1}, "method": "One abrupt interface between two stoichiometric slabs in vacuum, at 0 K, with the film strained to the substrate. Indices are on the axes of each space group's standard setting. Each crystal was relaxed beforehand in r²SCAN+rVV10 in VASP. The learned potential PET-MAD ranked its faces and endings, and with D3 chose the arrangement, and but for magnetic metals and some other magnets set the film's thinning and inner displacements and each slab's far face, which DFT holds as they are. r²SCAN+rVV10 in our DFT code (PAW, 480 eV, dipole correction) relaxed up to 6 Å on each side of the interface, and the same atoms of each slab alone, for up to three pairs of endings. The values are those of the pair with the highest work of separation less the cost of its two cuts, which is the potential's less what the bare slabs gain in DFT.", "check_against_measurements": {"summary": "The works were compared with published values for 30 pairs. The 6 pairs of solid elements, whose values rest on estimated surface energies, were 0.27 J/m² off (root mean square), but the 24 of a metal on a carbide, nitride or boride, mostly measured as liquid drops and then raised by 28% (the median by which the solid metals' calculated surface energies exceed their liquids' measured surface tensions), were 1.3 J/m² too high on average, and their differences hardly beat predicting none (1.15 against 1.26 J/m²). The work functions of 41 faces, nearly all of elements, were 0.31 eV off, and 0.11 eV too low on average. Works between other compounds, and the distance, are unchecked. About a fifth of the library was added after this comparison: most of its magnets, ordered alloys and semimetals, every crystal of over 24 atoms, and those with Pr, Nd or a noble gas.", "properties": {"work of separation": {"bar": "missed, with an error in a change of 1.18 J/m², against a bar of 0.45 and 1.44 for predicting no change", "least_change_taken_as_resolved": "1.45 J/m²"}, "contact potential": {"bar": "missed, with an error in a change of 0.41 eV, against a bar of 0.30 and 0.82 for predicting no change", "least_change_taken_as_resolved": "0.45 eV"}}}, "warnings": ["Nothing tests how far the two crystals would react in time, or whether this interface could be grown. Other faces, endings or oxygen contents can give very different values."], "substrate": {"formula": "NbN", "space_group": "P-6m2", "lattice_lengths_A": [2.948, 2.948, 2.873], "face": "(10-11)", "cells_in_the_ending": 1, "outer_planes_before_relaxing": "Nb, N at 0.3 Å, Nb at 1.9 Å, N at 2.2 Å", "on_the_relaxed_bare_face": "each element's outermost atom lies at a depth of 0.0 Å for Nb and 0.3 Å for N", "bare_work_function_eV": 3.64}, "film": {"formula": "LiGa", "space_group": "Fd-3m", "lattice_lengths_A": [6.139, 6.139, 6.139], "face": "(111)", "cells_in_the_ending": 1, "outer_planes_before_relaxing": "Li, Ga at 0.9 Å, Ga at 1.8 Å, Li at 2.7 Å", "on_the_relaxed_bare_face": "each element's outermost atom lies at a depth of 0.0 Å for Li and 1.1 Å for Ga", "note": "The lattice lengths are the unstrained crystal's, and the bare levels the strained film's.", "bare_work_function_eV": 3.18}, "fit": "4 cells of LiGa(111) on 6 of NbN(10-11), with [1-21] along [10-1-2], in 68.0 Å² and 148 atoms; the film is strained by +2.2% and +1.9% in the plane and −0.2% along its normal", "values": {"work_of_separation_J_per_m2": 2.52, "shortest_distance_across_A": 2.03, "contact_potential_eV": -0.46}, "standard_errors": {}, "definitions": {"work_of_separation_J_per_m2": "The energy to part the interface into two relaxed slabs, with the film still strained.", "shortest_distance_across_A": "The shortest distance between an atom of the substrate and one of the film.", "contact_potential_eV": "The film's work function less the substrate's, on the bare faces that join."}, "search": ["the learned potential PET-MAD, with D3's dispersion, relaxed 32 placings, and has a work of separation of 2.75 J/m² for this one", "NbN ends, before relaxing and in one cell of its face, in Nb, N at 0.3 Å, Nb at 1.9 Å, N at 2.2 Å", "LiGa ends, before relaxing and in one cell of its face, in Li, Ga at 0.9 Å, Ga at 1.8 Å, Li at 2.7 Å"], "other_endings": [], "bonding": "shortest distance across 2.03 Å (Li–N, the film's atom first); contacts within 1.17 times their covalent radii and 0.7 Å of both atoms' shortest: Li–N 5.9 per nm² at 2.03–2.08 Å, Li–Nb 8.8 per nm² at 2.68–2.71 Å, Ga–Nb 14.7 per nm² at 2.75–3.08 Å", "structure": {"cell_A": [[0.0, 7.687, 0.0], [-8.844, 0.0, 0.0], [0.0, 0.0, 40.32]], "symbols": "N Nb N Nb N Nb N Nb N Nb N Nb N Nb N Nb N Nb N Nb N Nb N Nb N Nb N Nb N Nb N Nb N Nb N Nb N Nb N Nb N Nb N Nb N Nb N Nb N Nb N Nb N Nb N Nb N Nb N Nb N Nb N Nb N Nb N Nb N Nb N Nb N Nb N Nb N Nb N Nb N Nb N Nb Li Ga Ga Li Li Ga Ga Li Li Ga Ga Li Li Ga Ga Li Li Ga Ga Li Li Ga Ga Li Li Ga Ga Li Li Ga Ga Li Li Ga Ga Li Li Ga Ga Li Li Ga Ga Li Li Ga Ga Li Li Ga Ga Li Li Ga Ga Li Li Ga Ga Li Li Ga Ga Li", "substrate_atoms": 84, "positions_from_the_learned_potential_A": [[-4.42, 6.73, 6.87], [-5.89, 5.25, 7.12], [-4.42, 4.69, 8.7], [-4.42, 6.88, 8.99], [-5.9, 6.38, 10.61], [-4.42, 4.75, 10.92], [-5.9, 4.24, 12.51], [-5.9, 6.44, 12.83], [-4.43, 5.94, 14.43], [-5.89, 4.3, 14.75], [-5.9, 7.65, 16.38], [-4.43, 6.01, 16.71], [-5.91, 5.56, 18.25], [-7.37, 3.87, 18.53], [-2.95, 2.88, 6.87], [-4.42, 1.41, 7.12], [-2.95, 0.85, 8.7], [-2.95, 3.04, 8.99], [-4.42, 2.54, 10.61], [-2.95, 0.9, 10.92], [-4.42, 0.39, 12.51], [-4.42, 2.6, 12.83], [-2.96, 2.1, 14.42], [-4.43, 0.46, 14.74], [-4.43, 3.81, 16.38], [-2.96, 2.16, 16.67], [-4.41, 1.72, 18.25], [-5.94, 0.05, 18.61], [-1.47, 6.73, 6.87], [-2.94, 5.25, 7.12], [-1.47, 4.69, 8.7], [-1.47, 6.88, 8.99], [-2.95, 6.38, 10.61], [-1.47, 4.75, 10.92], [-2.95, 4.24, 12.51], [-2.95, 6.44, 12.83], [-1.48, 5.93, 14.41], [-2.96, 4.3, 14.74], [-2.97, 7.65, 16.32], [-1.49, 5.99, 16.64], [-2.91, 5.54, 18.23], [-4.38, 3.89, 18.61], [-8.84, 2.88, 6.87], [-1.47, 1.41, 7.12], [-8.84, 0.85, 8.7], [-8.84, 3.04, 8.99], [-1.47, 2.54, 10.61], [-8.84, 0.9, 10.92], [-1.47, 0.39, 12.51], [-1.47, 2.6, 12.83], [-8.84, 2.09, 14.41], [-1.48, 0.45, 14.73], [-1.48, 3.79, 16.3], [-8.83, 2.14, 16.64], [-1.46, 1.67, 18.12], [-2.95, 0.03, 18.53], [-7.37, 6.73, 6.87], [-8.84, 5.25, 7.12], [-7.37, 4.69, 8.7], [-7.37, 6.88, 8.99], [-8.84, 6.38, 10.61], [-7.37, 4.75, 10.92], [-0.0, 4.24, 12.51], [-8.84, 6.44, 12.83], [-7.37, 5.94, 14.42], [-8.84, 4.29, 14.73], [-8.84, 7.64, 16.3], [-7.36, 6.0, 16.67], [-0.02, 5.52, 18.12], [-1.37, 3.81, 18.51], [-5.9, 2.88, 6.87], [-7.36, 1.41, 7.12], [-5.9, 0.85, 8.7], [-5.89, 3.04, 8.99], [-7.37, 2.54, 10.61], [-5.9, 0.9, 10.92], [-7.37, 0.39, 12.51], [-7.37, 2.6, 12.83], [-5.9, 2.1, 14.43], [-7.37, 0.45, 14.74], [-7.36, 3.8, 16.32], [-5.89, 2.16, 16.71], [-7.41, 1.69, 18.23], [-0.1, 7.65, 18.51], [-4.06, 2.01, 33.45], [-6.27, 0.73, 32.44], [-4.06, 7.14, 31.73], [-4.06, 2.01, 30.74], [-6.28, 0.72, 29.79], [-4.06, 7.13, 28.93], [-4.06, 2.0, 28.03], [-6.27, 0.72, 27.15], [-4.06, 7.12, 26.27], [-4.06, 2.0, 25.39], [-6.21, 0.72, 24.57], [-4.09, 7.03, 23.59], [-3.85, 1.9, 22.72], [-6.18, 0.79, 21.95], [-4.2, 7.1, 20.96], [-6.1, 5.6, 20.2], [-8.48, 2.01, 33.45], [-1.85, 0.73, 32.44], [-8.48, 7.14, 31.73], [-8.48, 2.01, 30.74], [-1.85, 0.72, 29.79], [-8.48, 7.13, 28.93], [-8.48, 2.0, 28.03], [-1.85, 0.72, 27.15], [-8.48, 7.12, 26.27], [-8.48, 2.0, 25.39], [-1.85, 0.69, 24.4], [-8.38, 7.25, 23.66], [-8.7, 2.06, 22.67], [-1.73, 0.68, 21.05], [-8.12, 7.13, 20.98], [-2.25, 5.72, 20.14], [-6.27, 5.85, 33.45], [-8.48, 4.57, 32.44], [-6.27, 3.29, 31.73], [-6.27, 5.85, 30.74], [-8.49, 4.57, 29.79], [-6.27, 3.28, 28.93], [-6.27, 5.84, 28.03], [-8.48, 4.56, 27.15], [-6.27, 3.28, 26.27], [-6.27, 5.84, 25.39], [-8.48, 4.54, 24.4], [-6.24, 3.19, 23.59], [-6.48, 5.73, 22.71], [-8.59, 4.53, 21.05], [-6.12, 3.26, 20.96], [-8.09, 1.89, 20.14], [-1.85, 5.85, 33.45], [-4.06, 4.57, 32.44], [-1.85, 3.29, 31.73], [-1.85, 5.85, 30.74], [-4.06, 4.57, 29.79], [-1.85, 3.28, 28.93], [-1.85, 5.84, 28.03], [-4.06, 4.56, 27.15], [-1.85, 3.28, 26.27], [-1.85, 5.84, 25.39], [-4.11, 4.57, 24.57], [-1.94, 3.42, 23.65], [-1.64, 5.93, 22.67], [-4.14, 4.63, 21.95], [-2.2, 3.28, 20.97], [-4.23, 1.76, 20.2]], "relaxed_positions_A": [[-4.42, 6.73, 6.87], [-5.89, 5.25, 7.12], [-4.42, 4.69, 8.7], [-4.42, 6.88, 8.99], [-5.9, 6.38, 10.61], [-4.42, 4.75, 10.92], [-5.9, 4.24, 12.51], [-5.9, 6.44, 12.83], [-4.43, 5.94, 14.43], [-5.89, 4.3, 14.74], [-5.89, 7.65, 16.38], [-4.43, 6.0, 16.68], [-5.91, 5.55, 18.23], [-7.38, 3.87, 18.51], [-2.95, 2.88, 6.87], [-4.42, 1.41, 7.12], [-2.95, 0.85, 8.7], [-2.95, 3.04, 8.99], [-4.42, 2.54, 10.61], [-2.95, 0.9, 10.92], [-4.42, 0.39, 12.51], [-4.42, 2.6, 12.83], [-2.95, 2.09, 14.42], [-4.42, 0.45, 14.74], [-4.43, 3.8, 16.38], [-2.96, 2.16, 16.65], [-4.41, 1.71, 18.23], [-5.94, 0.05, 18.59], [-1.47, 6.73, 6.87], [-2.94, 5.25, 7.12], [-1.47, 4.69, 8.7], [-1.47, 6.88, 8.99], [-2.95, 6.38, 10.61], [-1.47, 4.75, 10.92], [-2.95, 4.24, 12.51], [-2.95, 6.44, 12.83], [-1.48, 5.93, 14.41], [-2.96, 4.3, 14.73], [-2.96, 7.64, 16.32], [-1.49, 5.98, 16.62], [-2.91, 5.53, 18.21], [-4.38, 3.89, 18.59], [-8.84, 2.88, 6.87], [-1.47, 1.41, 7.12], [-8.84, 0.85, 8.7], [-8.84, 3.04, 8.99], [-1.47, 2.54, 10.61], [-8.84, 0.9, 10.92], [-1.47, 0.39, 12.51], [-1.47, 2.6, 12.83], [-8.84, 2.09, 14.41], [-1.48, 0.45, 14.72], [-1.47, 3.79, 16.3], [-8.83, 2.13, 16.62], [-1.45, 1.66, 18.09], [-2.94, 0.03, 18.51], [-7.37, 6.73, 6.87], [-8.84, 5.25, 7.12], [-7.37, 4.69, 8.7], [-7.37, 6.88, 8.99], [-8.84, 6.38, 10.61], [-7.37, 4.75, 10.92], [0.0, 4.24, 12.51], [-8.84, 6.44, 12.83], [-7.36, 5.94, 14.42], [-8.84, 4.29, 14.72], [-8.84, 7.63, 16.3], [-7.36, 6.0, 16.65], [-0.02, 5.51, 18.09], [-1.36, 3.81, 18.5], [-5.9, 2.88, 6.87], [-7.36, 1.41, 7.12], [-5.9, 0.85, 8.7], [-5.89, 3.04, 8.99], [-7.37, 2.54, 10.61], [-5.9, 0.9, 10.92], [-7.37, 0.39, 12.51], [-7.37, 2.6, 12.83], [-5.89, 2.09, 14.43], [-7.36, 0.45, 14.73], [-7.36, 3.8, 16.32], [-5.89, 2.16, 16.68], [-7.41, 1.68, 18.21], [-0.12, 7.66, 18.5], [-4.06, 2.05, 33.61], [-6.27, 0.77, 32.6], [-4.06, 7.17, 31.89], [-4.06, 2.05, 30.9], [-6.27, 0.76, 29.95], [-4.06, 7.16, 29.09], [-4.06, 2.04, 28.19], [-6.27, 0.75, 27.31], [-4.06, 7.16, 26.43], [-4.06, 2.03, 25.55], [-6.2, 0.75, 24.71], [-4.08, 7.0, 23.7], [-3.76, 1.8, 22.83], [-6.18, 0.72, 22.06], [-4.19, 7.12, 21.04], [-6.1, 5.63, 20.25], [-8.48, 2.05, 33.61], [-1.85, 0.77, 32.6], [-8.48, 7.17, 31.89], [-8.48, 2.05, 30.9], [-1.85, 0.76, 29.95], [-8.48, 7.16, 29.09], [-8.48, 2.04, 28.19], [-1.85, 0.75, 27.31], [-8.48, 7.16, 26.43], [-8.48, 2.03, 25.55], [-1.84, 0.76, 24.63], [-8.39, 7.27, 23.79], [-8.76, 2.05, 22.76], [-1.7, 0.55, 21.03], [-8.15, 7.08, 21.06], [-2.29, 5.69, 20.19], [-6.27, 5.89, 33.61], [-8.48, 4.61, 32.6], [-6.27, 3.33, 31.89], [-6.27, 5.89, 30.9], [-8.48, 4.61, 29.95], [-6.27, 3.32, 29.09], [-6.27, 5.88, 28.19], [-8.48, 4.6, 27.31], [-6.27, 3.32, 26.43], [-6.27, 5.88, 25.55], [-8.48, 4.6, 24.63], [-6.25, 3.16, 23.7], [-6.57, 5.64, 22.83], [-8.62, 4.4, 21.03], [-6.13, 3.27, 21.04], [-8.03, 1.85, 20.19], [-1.85, 5.89, 33.61], [-4.06, 4.61, 32.6], [-1.85, 3.33, 31.89], [-1.85, 5.89, 30.9], [-4.06, 4.61, 29.95], [-1.85, 3.32, 29.09], [-1.85, 5.88, 28.19], [-4.06, 4.6, 27.31], [-1.85, 3.32, 26.43], [-1.85, 5.88, 25.55], [-4.12, 4.6, 24.71], [-1.93, 3.43, 23.79], [-1.57, 5.9, 22.76], [-4.14, 4.57, 22.06], [-2.17, 3.24, 21.06], [-4.22, 1.79, 20.25]], "largest_force_eV_per_A": 0.051}, "run_times": ["structure search with the learned potential PET-MAD and D3 (148 atoms): 238 s on 16 vCPUs (AMD EPYC).", "r²SCAN+rVV10 relaxation of a slab in our DFT code, 3 runs (64 to 148 atoms): 36 to 191 s each on 16 vCPUs (AMD EPYC, Intel Xeon).", "r²SCAN+rVV10 single point of a slab in our DFT code, 3 runs (64 to 148 atoms): 52 to 196 s each on 16 vCPUs (AMD EPYC)."]}